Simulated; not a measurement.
{"formula": "MgTa5Ir6", "space_group": "Immm", "property": "optical response and colour of a metal", "method": {"name": "r²SCAN", "program": "dft", "known_error": "In our tests on 21 metals, its reflectance near 633 nm missed the measured one by 4 percentage points in the median, but by 19 to 28 in copper, TiN and AuAl₂, and in an earlier test by 38 in VN."}, "notes": ["The spectrum is that of independent particles, without local fields or spin–orbit coupling. The free electrons' damping isn't calculated, but taken as 0.1 eV. The transitions between bands are smeared by 0.1 eV, and their lifetimes, which would smooth peaks and dips, are left out.", "A reflectance is a flat surface's at normal incidence, and the colour is that of its mirror reflection in daylight. They and ε are means over polarisations. The film is free-standing and has that mean ε, and the sunlight is AM1.5G. The sphere is far smaller than the wavelength, and a value for a range is a mean over photon energy.", "The lowest plasmon is taken as the first energy at which ε₁ rises through zero with an ε₂ under 2, or under 5 if that zero is sharp."], "structure": {"cell": {"a": 4.204, "b": 7.255, "c": 12.335}, "sites": [["Mg", "2a", 0, 0, 0], ["Ta", "2d", 0.5, 0, 0.5], ["Ta", "4i", 0, 0, 0.3559], ["Ta", "4j", 0.5, 0, 0.1809], ["Ir", "4h", 0, 0.2793, 0.5], ["Ir", "8l", 0, 0.2334, 0.1687]], "relaxed_in": "r²SCAN", "starting_structure": "a calculated one from the Alexandria database"}, "values": {"unscreened_plasma_energy_of_free_electrons_eV": 3.01, "least_unscreened_plasma_energy_over_polarisations_eV": 1.78, "polarisation_of_plasmon_and_onset": "along b", "lowest_plasmon_eV": null, "interband_onset_eV": null, "reflectance_percent": {"450 nm": 55, "550 nm": 56, "633 nm": 57, "650 nm": 56}, "permittivity_at_633_nm": {"ε1": 12, "ε2": 32}, "interband_ε2": {"0.5 eV": 25, "0.75 eV": 29, "1 eV": 34, "1.25 eV": 38, "1.5 eV": 36, "2 eV": 32, "3 eV": 23, "5 eV": 15}, "colour_CIELAB": {"L*": 80, "a*": 1, "b*": 2, "C*": 2}, "sunlight_absorbed_by_an_opaque_piece_percent": 43, "daylight_through_a_10_nm_film_percent": 15, "width_of_hyperbolic_range_eV": 0.11, "absorption_of_a_small_sphere_in_water_um2_per_um3": {"400 to 700 nm": 8.7, "700 to 1350 nm": 3.0}, "mean_interband_ε2_from_800_to_2500_nm": 33}, "ground_state": {"method": "r²SCAN", "program": "dft", "energy_above_hull_meV_per_atom": 5, "magnetic_order": "none"}, "notes_on_the_results": {"notes": ["The free electrons' plasma energy is 3.01 eV (3.1 along a, 3.8 along b and 1.8 along c). The plasmon is given for light polarised along b, where the crystal conducts best. That polarisation's ε₁ first rises through zero at 0.72 eV, but with an ε₂ of 23 that is too damped to count as a plasmon. That polarisation has no plasmon up to 24 eV.", "Up to 8 eV, the mean ε₂ of the transitions between bands has a local peak of 39 at 1.2 eV. For light polarised along b, the ε₂ of the transitions between bands is already over 1 at 0.3 eV, the lowest energy that is looked at, so no onset is given.", "At 633 nm, depending on the polarisation, it reflects 60% along a, 52% along b and 57% along c, a contrast of 8 points.", "The absorption of a small sphere of it in water has no strong, clear peak between 0.5 and 5 eV, but rises to 36 μm² per μm³ by 5 eV. The sphere's plasmon needs ε₁ near −3.5 and a small ε₂.", "From 0.36 eV to 0.47 eV the crystal is hyperbolic: ε₁ is negative for one polarisation and positive for another, and in both larger in size than ε₂. The loss matters least at 0.40 eV, where ε is 0.54 + 36i along a, −63 + 53i along b and 40 + 32i along c. Its lower end is set by the positive ε₁, and just beyond it ε is 37 + 38i along c. Its upper end is set by the negative ε₁, and just beyond it ε is −36 + 36i along b."]}, "run_times": {"this_property": ["r²SCAN single point with independent-particle optics (12 atoms, 324 k-points, 162-point k-mesh for the optics, 201 bands, k·p interpolation between the k-points): 2.5 min on 4 vCPUs (AMD EPYC)."]}}